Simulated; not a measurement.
{"material": "amorphous Co₄₁B₂₄Al₂₀Fe₁₅", "nominal_atomic_percent": {"Al": 20.0, "B": 24.0, "Co": 41.0, "Fe": 15.0}, "how_its_cells_were_made": "The learned potential PET-OMat-S 1.0 cooled 4 melts of about 100 atoms (starting temperature 2500 to 2800 K) at 68 to 76 K/ps, with its pressure corrected to DFT's, to 45% of their starting temperature, and then to 300 K in a few ps. VASP, in r²SCAN at one k-point, with collinear spin from a ferromagnetic start, then relaxed each glass's atoms and volume at 0 K. So fast a quench leaves more disorder than a real glass has, and the composition may really crystallise or unmix.", "cell": "Number 2 of 3. One cell's values scatter about the glass's.", "atoms_in_the_cell": {"Al": 20, "B": 24, "Co": 40, "Fe": 15}, "structure": {"method": "A learned potential's quench, relaxed in r²SCAN by VASP.", "cubic_cell_side_angstrom": 10.034, "positions_angstrom": {"Al": [[2.33, 6.54, 9.2], [6.82, 9.2, 9.12], [8.53, 4.21, 6.45], [4.01, 1.92, 3.03], [1.36, 1.26, 3.67], [5.77, 4.25, 6.07], [4.52, 5.97, 0.31], [4.3, 6.04, 3.09], [8.08, 9.61, 6.74], [6.13, 8.69, 4.6], [1.53, 9.14, 10.03], [7.96, 6.91, 5.49], [2.94, 3.89, 9.41], [6.46, 4.67, 1.63], [2.97, 2.88, 5.3], [5.25, 0.69, 0.84], [0.08, 1.65, 6.6], [7.95, 0.92, 1.07], [5.52, 0.48, 7.14], [6.61, 6.04, 7.74]], "B": [[6.07, 2.66, 0.57], [4.29, 7.16, 6.16], [2.64, 9.41, 6.29], [5.44, 0.64, 4.04], [7.38, 3.42, 8.16], [2.7, 9.26, 3.2], [5.2, 7.55, 8.81], [3.3, 4.06, 3.04], [4.28, 8.94, 6.09], [9.15, 1.05, 3.2], [0.58, 4.77, 1.93], [1.65, 4.89, 5.85], [8.3, 7.4, 1.58], [2.63, 5.05, 7.27], [5.75, 2.61, 7.61], [0.58, 3.57, 5.6], [3.39, 0.3, 9.38], [5.15, 7.63, 1.8], [9.84, 2.26, 0.21], [7.07, 2.94, 4.75], [6.55, 0.23, 2.73], [8.84, 6.81, 9.91], [9.56, 4.78, 3.33], [9.64, 8.22, 4.38]], "Co": [[4.63, 9.4, 2.71], [1.52, 8.89, 4.8], [5.29, 4.06, 3.74], [7.97, 3.26, 0.34], [4.39, 3.51, 1.35], [6.77, 2.41, 2.7], [1.43, 4.03, 3.76], [3.53, 5.33, 5.34], [4.27, 6.05, 7.76], [4.4, 1.99, 9.17], [8.35, 5.09, 8.94], [3.54, 0.31, 4.78], [6.79, 6.78, 0.15], [5.88, 8.16, 7.0], [4.02, 3.56, 7.32], [4.36, 8.6, 0.23], [7.5, 2.07, 6.59], [9.2, 6.77, 3.24], [1.54, 1.62, 9.29], [3.67, 7.86, 4.44], [5.75, 6.34, 5.08], [9.92, 7.86, 6.32], [0.37, 7.64, 8.69], [0.5, 4.21, 9.96], [2.78, 0.48, 1.43], [9.0, 8.78, 0.4], [0.26, 0.77, 1.46], [1.47, 3.39, 7.43], [8.41, 9.16, 2.97], [6.65, 8.82, 1.41], [9.15, 2.7, 4.52], [9.59, 0.1, 4.92], [6.89, 1.62, 8.99], [5.31, 2.05, 5.36], [8.72, 5.34, 1.37], [8.27, 7.6, 8.08], [9.95, 5.5, 5.18], [9.25, 2.81, 8.43], [2.95, 7.63, 1.86], [9.28, 0.49, 8.9]], "Fe": [[1.6, 6.6, 3.78], [5.75, 4.15, 9.16], [2.14, 7.12, 6.52], [6.75, 6.84, 2.92], [1.05, 9.58, 7.45], [7.63, 4.79, 3.97], [7.37, 0.83, 4.52], [3.48, 8.65, 8.03], [0.73, 8.75, 2.52], [0.61, 6.82, 1.05], [2.46, 5.27, 1.52], [1.85, 2.82, 1.53], [2.89, 1.28, 7.35], [9.41, 2.97, 2.18], [0.34, 5.51, 7.66]]}}, "density": {"method": "The volume that VASP's r²SCAN gave after the learned potential's quench.", "known_error": "Against 31 measured amorphous metals it was 3% high on average, and its root-mean-square error in a change was 9%.", "g_per_cm3": 6.57}}